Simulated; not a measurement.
{"formula": "Ag2Cr2AsS6", "space_group": "C2/m", "property": "electronic permittivity and Born charges", "method": {"name": "HSE06 perturbation theory, with the ions held, on the structure from r²SCAN, in its magnetic order", "program": "dft", "known_error": "In our tests of HSE06 on 15 magnetic insulators, beside four in which it gave no value or didn't finish, the electronic permittivity was typically 6% from the measured one, and no crystal's mean error was much over 10%, except in two compounds of Eu, whose values were 20 and 51% too high."}, "notes": ["The indices and the reflectance, at normal incidence, hold well below the gap and above the vibrations, and the polarisability is by Clausius and Mossotti's relation. A single permittivity is a mean over directions, and the single index and the reflectance follow from the mean electronic permittivity. The principal indices are listed lowest first, and the birefringence is their spread.", "Tensors have x along a and y in the plane of a and b, and a Born tensor is that of the atom at its site's listed position, with a row for each direction of the field. An element's sites are numbered in the structure's order.", "The structure's stability wasn't tested in HSE06.", "The remaining notes are on the crystal's structure and ground state.", "r²SCAN can choose the wrong magnetic order, or give one to a crystal that really has none."], "caution": "Some of these results are doubtful; see the notes after them.", "structure": {"cell": {"a": 6.128, "b": 10.544, "c": 6.986, "beta": 92.98}, "sites": [["Ag", "4g", 0, 0.1484, 0], ["Cr", "4h", 0, 0.3384, 0.5], ["As", "2c", 0, 0, 0.5], ["S", "4i", 0.3484, 0, 0.6888], ["S", "8j", 0.1605, 0.1715, 0.3155]], "relaxed_in": "r²SCAN", "starting_structure": "a calculated one from the Alexandria database"}, "values": {"electronic_permittivity": 8.14, "refractive_index": 2.85, "principal_refractive_indices": [2.552, 2.984, 2.998], "birefringence": 0.446, "reflectance_below_the_gap": 0.231, "electronic_polarisability_Å3_per_formula_unit": 37.9, "electronic_permittivity_tensor": [[8.99, 0, 0.02], [0, 8.9, 0], [0.02, 0, 6.51]], "born_charges_e": [{"site": "Ag", "mean": 0.88, "tensor": [[0.67, 0, -0.1], [0, 0.69, 0], [-0.22, 0, 1.29]]}, {"site": "Cr", "mean": 2.0, "tensor": [[2.73, 0, -0.04], [0, 2.75, 0], [0.23, 0, 0.53]]}, {"site": "As", "mean": 4.57, "tensor": [[5.59, 0, -0.08], [0, 6.05, 0], [-0.89, 0, 2.07]]}, {"site": "S1", "mean": -1.72, "tensor": [[-2.22, 0, 0.37], [0, -2.1, 0], [0.11, 0, -0.85]]}, {"site": "S2", "mean": -1.72, "tensor": [[-1.99, -0.13, -0.1], [-0.19, -2.18, 0.04], [0.16, 0.25, -1.0]]}]}, "ground_state": {"method": "r²SCAN", "program": "dft", "energy_above_hull_meV_per_atom": 38, "magnetic_order": "antiferromagnetic"}, "notes_on_the_results": {"notes": ["Those differ slightly, which adds to the error of any difference between the runs, and can by itself fail a check.", "The field's first k-mesh was too coarse, so HSE06's response is from a finer one.", "Where the gap without exact exchange is narrow or closed, as it is here, HSE06's electronic permittivity can be far off.", "The remaining notes are on the crystal's structure and ground state.", "Without a U, the gap in r²SCAN of a compound with moments on an open d shell can be several times too narrow."]}, "run_times": {"this_property": ["HSE06 single point (22 atoms, 24 k-points, spin-polarised): 92 s on 16 vCPUs (AMD EPYC).", "HSE06 DFPT permittivity and Born charges with their ground state (22 atoms, 24 k-points, spin-polarised): 93 min on 32 vCPUs (AMD EPYC).", "PBEsol+U single point, 8 runs (22 atoms, spin-polarised): from 13 s (12 k-points, light settings) to 42 s (24 k-points) on 4 vCPUs (AMD EPYC), summing to 3.6 min.", "PBEsol+U single point (22 atoms, 96 k-points, spin-polarised): 23 s on 16 vCPUs (AMD EPYC).", "PBEsol+U search for the lowest filling of the orbitals, 2 runs (22 atoms, 9 k-points, spin-polarised, light settings): 9 to 12 s each on 4 vCPUs (AMD EPYC).", "PBEsol+U single point with band energies, 3 runs (22 atoms, 96 k-points, spin-polarised): from 26 s (bands at 26 k-points) to 61 s (bands at 98 k-points) on 16 vCPUs (AMD EPYC), summing to 2.1 min.", "HSE06 DFPT permittivity and Born charges with their ground state (22 atoms, 108 k-points, further k-points of its own for the field's response, spin-polarised): 55 min on 32 vCPUs (AMD EPYC).", "Together these used 80 vCPU-hours."]}}